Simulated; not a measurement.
{"title": "Co-reactant's ligand exchange, on amorphous InGaZnO₄ with 6.9 OH per nm²: first In(acac)₃ binds at O–H and loses acac as Hacac; and in this step H₂O replaces the grafted group's acac with OH, releasing Hacac", "sort": "co-reactant's ligand exchange", "process": "Steps of this sort occur in a co-reactant's half-cycle of atomic layer deposition. These molecules and this surface are one of many combinations that were calculated for comparison, and need not be a working process.", "equation": "O–In(acac)₂* + H₂O → O–In(OH)(acac)* + Hacac", "notation": "A star marks what is bound to the surface. The atoms before a grafted atom count the surface's hydrogens that its ligands have taken, and it may be bonded to more. acac is acetylacetonato.", "surface": "amorphous InGaZnO₄ with 6.9 OH per nm², carrying the product of O–H* + In(acac)₃ → O–In(acac)₂* + Hacac. Its In atom is bonded to two O of the face's own", "molecules": ["In(acac)₃, tris(acetylacetonato)indium", "H₂O, water", "Hacac, acetylacetone (enol)"], "series": [{"series": "on several surfaces: first In(acac)₃ binds at X–H and loses acac as Hacac; and in this step H₂O replaces the grafted group's acac with OH, releasing Hacac", "what_changes": "the surface", "here": "amorphous InGaZnO₄ with 6.9 OH per nm²"}, {"series": "on amorphous InGaZnO₄ with 6.9 OH per nm²: first InL₃ binds at O–H and loses L as HL; and in this step H₂O replaces the grafted group's L with OH, releasing HL", "what_changes": "the ligand L", "here": "acac"}], "method": {"slab": "The slab was cut from a glass that the learned potential PET-MAD-S 1.6 quenched from the melt, and that r²SCAN+rVV10 relaxed to zero stress. Its lower part is held, and carries three split water molecules. That potential placed the water, and annealed the slab, and r²SCAN+rVV10 then chose among several forms. This is one patch of 1.2 nm² of one glass, whose sites differ from each other and from other patches'. For this record DFT relaxed all but the 49 held atoms of the slab's 133 (Ga₁₂In₁₃Zn₁₂C₁₀H₂₇O₅₉), in a periodic cell of 10.83 by 10.76 Å at 88° (1.16 nm²) that is 30 Å high.", "dft": "Plane-wave PAW DFT in our DFT code, with a cutoff of 540 eV (around which the plane waves fade out), the Γ point alone, Gaussian smearing of 0.01 eV and a dipole correction. Each gas is one molecule in a box, at the same cutoff. Structures were converged on r²SCAN+rVV10's own forces, to 0.03 eV/Å unless a doubt says otherwise, by our optimiser, in which a learned potential only chooses the next point. Each energy is then a single point with a search for lower electronic states, magnetic ones included. The values in HSE06-D3(BJ), rev-vdW-DF2, RPBE and ωB97M-V are such single points on r²SCAN+rVV10's structures, and not those methods' own minima or saddles. RPBE has no dispersion term, so can put a state that dispersion binds, as it does a large adsorbed molecule, far too high.", "search": "Paths were searched with the potential PET-MAD (PET-MAD-S 1.6, learned from r²SCAN without spin), with D3(BJ) added. From 10 choices of reacting atoms it relaxed 213 poses with the bonds half made, tried to climb from 33 of them to saddles, and drove the bonds from 20 other starts, and found 7 paths, repeats included. The choices were of these sorts: at the grafted In, with the molecule's hydrogen going straight to the acac; at the grafted In, with the molecule's proton passed on by an OH bonded to one Ga and one In; at the grafted In, with the molecule's proton passed on by an OH bonded to one Ga; at the grafted In, with the molecule's proton passed on by an OH bonded to two Zn. A second learned potential made 172 further searches for saddles and relaxed 200 poses of the adsorbed gas. The path that is given began as the second potential's proposal. 5 of the lowest paths were then tried in DFT. The record gives one that runs downhill from the gas if there is one, and otherwise the lowest, preferring those without side reactions. Each saddle has a negative curvature in DFT, and was followed down on both sides. A lower path, or another reaction altogether, may exist. Any barrier between the gas and the path's start wasn't searched for in DFT.", "zero_point_terms": "They are harmonic, from the vibrations of 12 atoms at and around the reacting bonds, with all the others held. Each is for r²SCAN+rVV10's own states, and needn't suit a method whose value is between others. None is given for a value whose free molecule isn't wholly among those atoms. ", "warnings": "The optimiser's points go through the program's interface for dynamics, which can warn of a trajectory's energy whenever the search jumps to an unrelated structure. A real change of electronic state at a given structure shows against its single point, and is then listed as a doubt."}, "known_errors": ["This sort of step missed our check against measurements. Against 4 measured apparent activation energies, of silanes with silica's OH and of water with Al–CH₃, with zero-point terms added, r²SCAN+rVV10 was off by 0.27 eV on average (31% of their mean size), and too low in 2. On the same structures the error was 0.26 eV (30%) in HSE06-D3(BJ), 0.28 eV (33%) in rev-vdW-DF2, 0.48 eV (56%) in RPBE. Of 5 differences over 0.3 eV between those cases, r²SCAN+rVV10 had the right sign in 3, and was off by 0.45 eV (55%) on average. One reference was measured in supercritical CO₂, and one is our slope through two measured rates. No barrier of a metal precursor, or on a nitride, was checked. As a rough test of energies, one molecule's ligand exchanges in r²SCAN+rVV10 released this share of a whole cycle's measured heat, which includes the film's condensation: 72% for Al₂O₃.", "In 97 random steps of this kind, searched with one potential, a second search with twice the tries found a path more than 0.1 eV lower, or one with no barrier, in 16, where barriers averaged 0.9 eV. Three slower ones hadn't ended, and neither search can find a mechanism that wasn't among its routes.", "On our structures, mostly of non-metals, VASP's single points repeated 133 of r²SCAN+rVV10's barriers to 0.008 eV on average (1% of their mean size), and 159 reaction energies to 0.012 eV (1%). A finer k-mesh moved such values by under 0.01 eV on average (under 1%), and by 0.17 eV at most.", "Energies are electronic ones, extrapolated to no smearing, with no zero-point, thermal or entropy terms and no spin–orbit coupling. They hold for this slab and coverage, and the slab's size wasn't varied for this case."], "doubts": ["Some of these results are doubtful; see the notes after them."], "reacting_bonds": {"site_and_mechanism": "at the grafted In, with the molecule's hydrogen going straight to the acac", "bonds_to_form": ["H135–O126", "In105–O134"], "bonds_to_break": ["O134–H135"], "bonds_free_to_break_or_stay": ["In105–O122", "In105–O126"]}, "outcome": "Two saddles were found on the path. The path's largest rise is from the adsorbed complex to the products apart.", "values": [{"quantity": "barrier", "definition": "The energy of saddle 2 less that of the adsorbed complex. It's the path's largest rise from a minimum to a later saddle. The path itself starts 0.57 eV above the latter, and no barrier between those two was calculated. In HSE06-D3(BJ), rev-vdW-DF2, RPBE and ωB97M-V, another of the path's saddles or minima gives a larger value, which is the one given.", "eV": {"r²SCAN+rVV10": 1.05, "HSE06-D3(BJ)": 1.07, "rev-vdW-DF2": 1.09, "RPBE": 1.26, "ωB97M-V": 1.08}, "agreement": "The slab's 4 methods with dispersion span 0.04 eV, or 4% of r²SCAN+rVV10's value.", "zero_point_term_to_add_eV": {"r²SCAN+rVV10": -0.03}}, {"quantity": "saddle's energy from the gas", "definition": "The energy of saddle 2 less that of the reactants apart. It's negative where the saddle lies below the gas's level. In HSE06-D3(BJ), rev-vdW-DF2, RPBE and ωB97M-V, another of the path's saddles or minima gives a larger value, which is the one given.", "eV": {"r²SCAN+rVV10": 0.1, "HSE06-D3(BJ)": 0.13, "rev-vdW-DF2": 0.19, "RPBE": 0.61, "ωB97M-V": 0.16}, "agreement": "The slab's 4 methods with dispersion agree on the sign, and span 0.09 eV. RPBE, without dispersion, has the same sign as r²SCAN+rVV10.", "zero_point_term_to_add_eV": {"r²SCAN+rVV10": 0.08}}, {"quantity": "reverse barrier, out of an earlier well", "definition": "The energy of saddle 1 less that of intermediate 1. It's the largest such rise on the way back from the path's end. Intermediate 1 comes before the step's own change is complete, and from the path's end back to it the largest rise is only 0.07 eV in r²SCAN+rVV10.", "eV": {"r²SCAN+rVV10": 0.1, "HSE06-D3(BJ)": 0.14, "rev-vdW-DF2": 0.14, "RPBE": 0.36, "ωB97M-V": 0.12}, "agreement": "The slab's 4 methods with dispersion span 0.04 eV.", "zero_point_term_to_add_eV": {"r²SCAN+rVV10": -0.01}}, {"quantity": "largest rise", "definition": "Each method's own largest rise from one state to a later one, between the reactants and the products, among the states that it calculated. In r²SCAN+rVV10 it's from the adsorbed complex to the products apart.", "eV": {"r²SCAN+rVV10": 2.25, "HSE06-D3(BJ)": 2.19, "rev-vdW-DF2": 1.97, "RPBE": 1.26, "ωB97M-V": 2.25}, "agreement": "The slab's 4 methods with dispersion span 0.28 eV, or 12% of r²SCAN+rVV10's value."}, {"quantity": "adsorption energy", "definition": "The energy of the adsorbed complex less that of the reactants apart. It's negative where the gas binds, before it reacts. Only places near the reacting sites were searched.", "eV": {"r²SCAN+rVV10": -0.96, "HSE06-D3(BJ)": -0.94, "rev-vdW-DF2": -0.9, "RPBE": -0.65, "ωB97M-V": -0.92}, "agreement": "The slab's 4 methods with dispersion agree on the sign, and span 0.06 eV, or 6% of r²SCAN+rVV10's value. RPBE, without dispersion, has the same sign as r²SCAN+rVV10.", "zero_point_term_to_add_eV": {"r²SCAN+rVV10": 0.11}}, {"quantity": "reaction energy", "definition": "The energy of the products apart less that of the reactants apart. It's negative where the step releases energy. The surface after was relaxed from this path's end, and may not be in its lowest form.", "eV": {"r²SCAN+rVV10": 1.29, "HSE06-D3(BJ)": 1.25, "rev-vdW-DF2": 1.07, "RPBE": 0.14, "ωB97M-V": 1.33}, "agreement": "The slab's 4 methods with dispersion agree on the sign, and span 0.26 eV, or 20% of r²SCAN+rVV10's value. RPBE, without dispersion, has the same sign as r²SCAN+rVV10."}, {"quantity": "reaction energy to the lowest product found", "definition": "The same equation's energy, to the lowest product of a separate search over sites and conformers, which a learned potential proposed and DFT relaxed. No path to that product was calculated. This case's series take this value. Its route or site, before it relaxed: with the In set on three O of the face's, in a search over the places beside its anchor. In it O66 is bonded to H135 and Ga81; O69 is bonded to Ga84, Zn73 and Ga81; In105 is bonded to O82, O122, O134, O126, O74 and O79; O134 is bonded to H136, In105 and In63; H135 is bonded to O66. The surface has also rebuilt (Ga51–O68, In63–O72, Zn75–O99 and O79–Ga84 parted), which the value includes.", "eV": {"r²SCAN+rVV10": 0.44, "HSE06-D3(BJ)": 0.38, "rev-vdW-DF2": 0.3, "RPBE": -0.72, "ωB97M-V": 0.59}, "agreement": "The slab's 4 methods with dispersion agree on the sign, and span 0.29 eV, or 66% of r²SCAN+rVV10's value. RPBE, without dispersion, has the opposite sign to r²SCAN+rVV10."}, {"quantity": "reaction energy before anything leaves", "definition": "The energy of the path's end less that of the reactants apart.", "eV": {"r²SCAN+rVV10": 0.03, "HSE06-D3(BJ)": 0.06, "rev-vdW-DF2": 0.05, "RPBE": 0.38, "ωB97M-V": 0.06}, "agreement": "The slab's 4 methods with dispersion agree on the sign, and span 0.03 eV.", "zero_point_term_to_add_eV": {"r²SCAN+rVV10": 0.08}}, {"quantity": "desorption energy of what leaves", "definition": "The energy of the products apart less that of the path's end. It includes the surface's relaxation afterwards, and no barrier to it was searched for.", "eV": {"r²SCAN+rVV10": 1.26, "HSE06-D3(BJ)": 1.19, "rev-vdW-DF2": 1.01, "RPBE": -0.24, "ωB97M-V": 1.27}, "agreement": "The slab's 4 methods with dispersion agree on the sign, and span 0.26 eV, or 21% of r²SCAN+rVV10's value. RPBE, without dispersion, has the opposite sign to r²SCAN+rVV10."}], "notes": ["No rate is given, since the barrier or the vibrations that were calculated don't support one."], "states": {"about": "All of these are r²SCAN+rVV10's, unless a key names another method. An atom's number is its place in the cell, and a bonded neighbour is any atom within about 1.3 times the sum of the covalent radii, which at a saddle can be a mere contact. Energies count from the surface before the step, with any arriving gas far away. An imaginary wavenumber is from DFT's curvature along a direction that the optimiser's model gave, so its size is a lower limit. Stiff vibrations are the harmonic ones above 1300 cm⁻¹, of the atoms around the reacting bonds alone. A slab's gap and edges are those of the whole thin slab at its k-points, surface states and underside included, so they aren't the material's own. Where a molecule has no bound empty level, its LUMO is a state of its box. The dipole is the whole cell's, and is positive where its positive end is on top.", "in_order": [{"state": "the surface before the step", "is": "a minimum", "lengths_Å": {"In105–O122": 2.19, "In105–O126": 2.11}, "stiff_vibrations_per_cm": [1399, 1539], "bonded_neighbours_Å": {"In105": "O82 2.09, O126 2.11, O108 2.15, O112 2.16, O122 2.19, O69 2.21", "O122": "C121 1.28, In105 2.19", "O126": "C124 1.28, In105 2.11"}, "bader_charges_e": {"In105": 2.06, "O122": -1.25, "O126": -1.23}, "gap_eV": {"r²SCAN+rVV10": 1.85, "HSE06-D3(BJ)": 2.96}, "band_edges_from_the_vacuum_eV": {"r²SCAN+rVV10": {"highest_filled": -5.56, "lowest_empty": -3.71}, "HSE06-D3(BJ)": {"highest_filled": -6.34, "lowest_empty": -3.38}}, "dipole_e_Å": -0.17}, {"state": "the arriving gas", "is": "a molecule of H₂O", "lengths_Å": {"O134–H135": 0.96}, "stiff_vibrations_per_cm": [1642, 3811, 3913], "bonded_neighbours_Å": {"O134": "H135 0.96, H136 0.96", "H135": "O134 0.96"}, "bader_charges_e": {"O134": -1.13, "H135": 0.57}, "homo_lumo_gap_eV": {"r²SCAN+rVV10": 7.22, "HSE06-D3(BJ)": 7.97}}, {"state": "the adsorbed complex", "is": "a minimum off the path, the lowest that was found with the gas whole, which may lie at another site", "energy_eV": -0.96, "lengths_Å": {"O134–H135": 0.98, "O134–H104": 1.66, "H135–O66": 1.88}, "stiff_vibrations_per_cm": [1406, 1547, 1623, 3490, 3659], "bonded_neighbours_Å": {"O66": "H101 0.97, Ga81 1.80", "H104": "O76 1.00", "O134": "H136 0.97, H135 0.98", "H135": "O134 0.98"}, "bader_charges_e": {"O66": -1.25, "H104": 0.65, "O134": -1.24, "H135": 0.63, "sum over the atoms from the gas": 0.0}, "gap_eV": {"r²SCAN+rVV10": 1.91, "HSE06-D3(BJ)": 3.04}, "dipole_e_Å": -0.1}, {"state": "the path's start", "is": "a minimum", "energy_eV": -0.39, "lengths_Å": {"H135–O126": 1.96, "In105–O134": 2.47, "O134–H135": 0.97, "In105–O122": 2.28, "In105–O126": 2.18}}, {"state": "saddle 1", "is": "a saddle", "energy_eV": 0.08, "lengths_Å": {"H135–O126": 1.44, "In105–O134": 2.18, "O134–H135": 1.03, "In105–O122": 2.13, "In105–O126": 3.34}, "angles_deg": {"O134–H135–O126": 167, "In105–O126–H135": 46, "H135–O134–In105": 99, "O122–In105–O134": 106, "O126–In105–O134": 47}, "imaginary_wavenumber_per_cm": 45, "stiff_vibrations_per_cm": [1419, 1560, 1617, 2548, 3822], "bonded_neighbours_Å": {"In105": "O82 2.09, O122 2.13, O108 2.15, O69 2.15, O134 2.18, O112 2.19", "O122": "C121 1.28, In105 2.13", "O126": "C124 1.27", "O134": "H136 0.96, H135 1.03, In105 2.18", "H135": "O134 1.03"}, "bader_charges_e": {"In105": 2.07, "O122": -1.27, "O126": -1.27, "O134": -1.21, "H135": 0.67}, "gap_eV": {"r²SCAN+rVV10": 1.82, "HSE06-D3(BJ)": 2.7}, "dipole_e_Å": -0.03}, {"state": "intermediate 1", "is": "a minimum", "energy_eV": -0.03, "lengths_Å": {"H135–O126": 1.5, "In105–O134": 2.21, "O134–H135": 1.04, "In105–O122": 2.09, "In105–O126": 3.98}, "stiff_vibrations_per_cm": [1421, 1570, 1660, 2409, 3848], "bonded_neighbours_Å": {"In105": "O122 2.09, O82 2.12, O69 2.14, O108 2.14, O112 2.17, O134 2.21", "O122": "C121 1.28, In105 2.09", "O126": "C124 1.26", "O134": "H136 0.96, H135 1.04, In105 2.21", "H135": "O134 1.04"}, "bader_charges_e": {"In105": 2.07, "O122": -1.28, "O126": -1.24, "O134": -1.22, "H135": 0.67}, "gap_eV": {"r²SCAN+rVV10": 1.83, "HSE06-D3(BJ)": 2.63}, "dipole_e_Å": 0.03}, {"state": "saddle 2", "is": "a saddle", "energy_eV": 0.1, "lengths_Å": {"H135–O126": 1.0, "In105–O134": 2.05, "O134–H135": 1.93, "In105–O122": 2.18, "In105–O126": 4.09}, "angles_deg": {"O134–H135–O126": 150, "In105–O126–H135": 8, "H135–O134–In105": 102, "O122–In105–O134": 77, "O126–In105–O134": 40}, "imaginary_wavenumber_per_cm": 47, "stiff_vibrations_per_cm": [1357, 1394, 1581, 3224, 3859], "bonded_neighbours_Å": {"In105": "O134 2.05, O82 2.15, O108 2.16, O122 2.18, O69 2.19, O112 2.20", "O122": "C121 1.26, In105 2.18", "O126": "H135 1.00, C124 1.31", "O134": "H136 0.96, In105 2.05", "H135": "O126 1.00"}, "bader_charges_e": {"In105": 2.05, "O122": -1.26, "O126": -1.21, "O134": -1.23, "H135": 0.67}, "gap_eV": {"r²SCAN+rVV10": 1.87, "HSE06-D3(BJ)": 3.0}, "dipole_e_Å": -0.13}, {"state": "the path's end", "is": "a minimum", "energy_eV": 0.03, "lengths_Å": {"H135–O126": 1.0, "In105–O134": 2.03, "O134–H135": 2.68, "In105–O122": 2.25, "In105–O126": 4.33}, "stiff_vibrations_per_cm": [1353, 1488, 1540, 3133, 3850], "bonded_neighbours_Å": {"In105": "O134 2.03, O82 2.14, O108 2.16, O112 2.22, O69 2.22, O122 2.25", "O122": "C121 1.27, In105 2.25", "O126": "H135 1.00, C124 1.31", "O134": "H136 0.96, In105 2.03", "H135": "O126 1.00"}, "bader_charges_e": {"In105": 2.03, "O122": -1.24, "O126": -1.19, "O134": -1.22, "H135": 0.66}, "gap_eV": {"r²SCAN+rVV10": 1.89, "HSE06-D3(BJ)": 2.97}, "dipole_e_Å": -0.28}, {"state": "the surface after the step", "is": "a minimum", "lengths_Å": {"In105–O134": 1.99}, "stiff_vibrations_per_cm": [3831], "bonded_neighbours_Å": {"In105": "O134 1.99, O82 2.08, O112 2.15, O108 2.17, O69 2.21", "O134": "H136 0.96, In105 1.99"}, "bader_charges_e": {"In105": 1.97, "O134": -1.19}, "gap_eV": {"r²SCAN+rVV10": 1.89, "HSE06-D3(BJ)": 3.03}, "band_edges_from_the_vacuum_eV": {"r²SCAN+rVV10": {"highest_filled": -5.86, "lowest_empty": -3.97}, "HSE06-D3(BJ)": {"highest_filled": -6.67, "lowest_empty": -3.64}}, "dipole_e_Å": -0.32}, {"state": "the leaving gas", "is": "a molecule of C₅H₈O₂", "lengths_Å": {"H135–O126": 1.04}, "stiff_vibrations_per_cm": [1331, 1548, 1637, 2496], "bonded_neighbours_Å": {"O122": "C121 1.25", "O126": "H135 1.04, C124 1.31", "H135": "O126 1.04"}, "bader_charges_e": {"O122": -1.2, "O126": -1.2, "H135": 0.64}, "homo_lumo_gap_eV": {"r²SCAN+rVV10": 4.02, "HSE06-D3(BJ)": 4.88}}]}, "structures": {"about": "Positions in Å of the reacting groups and the atoms that hold them, with the vacuum along +z. The slab is periodic in its plane, so two bonded atoms may be printed a cell apart. The minima and saddles are r²SCAN+rVV10's.", "the path's start": "O69 -0.34 6.67 16.98; O82 0.68 4.22 17.03; In105 0.83 5.71 18.53; O108 1.86 4.60 20.05; O112 -0.86 4.47 19.39; C120 5.05 6.22 16.79; C121 3.85 6.52 17.64; O122 2.87 5.71 17.51; C123 3.86 7.65 18.46; C124 2.78 8.14 19.19; C125 2.92 9.48 19.85; O126 1.64 7.58 19.30; H127 5.78 7.02 16.86; H128 5.53 5.30 17.15; H129 4.75 6.08 15.75; H130 4.76 8.25 18.44; H131 3.96 9.72 20.06; H132 2.33 9.51 20.77; H133 2.53 10.24 19.16; O134 -0.78 7.08 19.81; H135 -0.10 7.64 20.20; H136 -1.16 6.53 20.51", "saddle 1": "O69 -0.42 6.66 17.06; O82 0.74 4.21 17.04; In105 0.65 5.60 18.60; O108 1.61 4.57 20.22; O112 -1.07 4.43 19.30; C120 4.79 6.38 17.17; C121 3.61 6.90 17.94; O122 2.57 6.17 17.86; C123 3.76 8.11 18.62; C124 2.76 8.97 19.11; C125 3.20 10.26 19.75; O126 1.51 8.80 18.99; H127 5.61 7.10 17.15; H128 5.17 5.46 17.61; H129 4.47 6.17 16.14; H130 4.77 8.51 18.64; H131 4.28 10.31 19.89; H132 2.70 10.36 20.72; H133 2.87 11.08 19.12; O134 0.10 7.10 20.08; H135 0.68 7.89 19.74; H136 0.44 6.83 20.94", "saddle 2": "O69 -0.54 6.64 16.96; O82 0.87 4.34 17.11; In105 0.27 5.62 18.72; O108 1.13 4.30 20.19; O112 -1.51 4.36 18.95; C120 4.10 5.91 17.86; C121 3.25 7.02 18.39; O122 2.00 6.90 18.38; C123 3.85 8.22 18.83; C124 3.13 9.27 19.36; C125 3.79 10.57 19.64; O126 1.85 9.28 19.66; H127 5.17 6.06 18.00; H128 3.77 4.99 18.36; H129 3.89 5.83 16.79; H130 4.91 8.37 18.68; H131 4.84 10.53 19.37; H132 3.68 10.82 20.69; H133 3.29 11.34 19.05; O134 -0.15 7.27 19.87; H135 1.38 8.41 19.53; H136 -0.53 7.08 20.73", "the path's end": "O69 -0.57 6.63 16.95; O82 0.89 4.37 17.10; In105 0.08 5.49 18.74; O108 0.85 3.97 20.07; O112 -1.73 4.21 18.64; C120 3.75 5.79 17.93; C121 3.07 6.95 18.57; O122 1.85 6.87 18.88; C123 3.79 8.15 18.78; C124 3.19 9.27 19.31; C125 3.91 10.55 19.48; O126 1.93 9.29 19.69; H127 4.83 5.90 17.88; H128 3.46 4.88 18.48; H129 3.35 5.71 16.91; H130 4.83 8.21 18.49; H131 4.95 10.44 19.20; H132 3.83 10.88 20.52; H133 3.42 11.30 18.85; O134 -0.67 6.92 19.96; H135 1.54 8.39 19.53; H136 -1.45 6.62 20.44"}, "notes_on_the_results": {"doubts": ["The path's start lies 0.57 eV above the adsorbed complex. No path up to it was converged, so a higher saddle may lie there. Or a much easier way may start from that complex.", "This path's product lies 0.8 eV above the lowest that was found in r²SCAN+rVV10, so the rise to it is this path's alone, and the step's may be far lower."]}, "run_times": ["search for the lowest product with the learned potential PET-MAD and D3(BJ), 2 runs (136 to 148 atoms): 772 to 1,295 s each on 16 vCPUs (AMD EPYC).", "first guesses at the step's saddles with the learned potential PET-MAD and D3(BJ), 2 runs (136 to 148 atoms): 556 to 737 s each on 16 vCPUs (AMD EPYC).", "relaxations with a learned potential, and not DFT, 3 runs (121 to 136 atoms): 52 to 84 s each on one shared H100.", "checks of the proposed structures with the learned potential PET-MAD and D3(BJ), 3 runs (136 to 148 atoms): 140 to 537 s each on 8 vCPUs (AMD EPYC).", "r²SCAN+rVV10 relaxation in our DFT code, with the learned potential PET-MAD choosing the steps, 19 runs (105 to 136 atoms): 45 to 350 s each on 16 vCPUs (AMD EPYC, Intel Xeon).", "r²SCAN+rVV10 single point in our DFT code, with a search for lower electronic states, 24 runs (105 to 136 atoms): 43 to 201 s each on 16 vCPUs (AMD EPYC, Intel Xeon, Intel Xeon 6975P-C, Intel Xeon Platinum 8488C).", "r²SCAN+rVV10 relaxation of a molecule in our DFT code, with the learned potential PET-MAD choosing the steps (43 atoms): 58 s on 16 vCPUs (AMD EPYC).", "r²SCAN+rVV10 single point of a molecule in our DFT code, with a search for lower electronic states (43 atoms): 44 s on 16 vCPUs (AMD EPYC).", "relaxations with the learned potential PET-MAD and D3(BJ), 2 runs (121 to 133 atoms): 194 to 273 s each on 16 vCPUs (AMD EPYC, Intel Xeon).", "search for the step's paths with the learned potential PET-MAD and D3(BJ) (136 atoms): 6,427 s on 16 vCPUs (AMD EPYC).", "searches for saddles and their ends with a learned potential, and not DFT, 3 runs (136 atoms): 45 to 471 s each on one shared H100.", "turning groups about their bonds, with no energies: 4 s on 4 vCPUs (Intel Xeon).", "r²SCAN+rVV10 relaxation of a molecule in our DFT code, with the learned potential PET-MAD choosing the steps, 3 runs (3 to 15 atoms): 12 to 47 s each on 8 vCPUs (AMD EPYC).", "r²SCAN+rVV10 single point of a molecule in our DFT code, with a search for lower electronic states, 3 runs (3 to 15 atoms): 15 to 68 s each on 8 vCPUs (AMD EPYC).", "r²SCAN+rVV10 search for saddles and their ends in our DFT code, with the learned potential PET-MAD choosing the steps (136 atoms): 3,263 s on 16 vCPUs (AMD EPYC).", "rev-vdW-DF2 single point in our DFT code, with a search for lower electronic states, 3 runs (121 to 136 atoms): 50 to 81 s each on 16 vCPUs (AMD EPYC, Intel Xeon).", "RPBE single point in our DFT code, with a search for lower electronic states, 3 runs (121 to 136 atoms): 40 to 74 s each on 16 vCPUs (AMD EPYC, Intel Xeon).", "HSE06-D3(BJ) single point in our DFT code, with a search for lower electronic states, 2 runs (121 to 136 atoms): 21 to 30 s each on one H100.", "ωB97M-V single point in our DFT code, with a search for lower electronic states, 2 runs (121 to 136 atoms): 27 to 29 s each on one H100.", "rev-vdW-DF2 single point of a molecule in our DFT code, with a search for lower electronic states, 2 runs (3 to 15 atoms): 11 to 73 s each on 8 vCPUs (AMD EPYC, Intel Xeon).", "RPBE single point of a molecule in our DFT code, with a search for lower electronic states, 2 runs (3 to 15 atoms): 6 to 42 s each on 8 vCPUs (AMD EPYC, Intel Xeon).", "HSE06-D3(BJ) single point of a molecule in our DFT code, with a search for lower electronic states, 2 runs (3 to 15 atoms): 12 to 101 s each on 8 vCPUs (AMD EPYC, Intel Xeon).", "ωB97M-V single point of a molecule in our DFT code, with a search for lower electronic states, 2 runs (3 to 15 atoms): 34 to 354 s each on 8 vCPUs (AMD EPYC, Intel Xeon).", "HSE06-D3(BJ) single point in our DFT code, with a search for lower electronic states (133 atoms): 218 s on 16 vCPUs (AMD EPYC).", "ωB97M-V single point in our DFT code, with a search for lower electronic states (133 atoms): 1,013 s on 16 vCPUs (AMD EPYC 9755).", "rev-vdW-DF2 single points on 5 structures in our DFT code, with a search for lower electronic states (136 atoms): 272 s on 16 vCPUs (AMD EPYC).", "RPBE single points on 5 structures in our DFT code, with a search for lower electronic states (136 atoms): 258 s on 16 vCPUs (Intel Xeon).", "HSE06-D3(BJ) single points on 5 structures in our DFT code, with a search for lower electronic states (136 atoms): 1,322 s on 16 vCPUs (AMD EPYC).", "ωB97M-V single points on 5 structures in our DFT code, with a search for lower electronic states (136 atoms): 3,319 s on 16 vCPUs (AMD EPYC).", "r²SCAN+rVV10 force constants by finite differences in our DFT code, 7 runs (121 to 136 atoms): 652 to 2,078 s each on 16 vCPUs (AMD EPYC, Intel Xeon).", "r²SCAN+rVV10 force constants by finite differences in our DFT code, 2 runs (3 to 15 atoms): 35 to 276 s each on 8 vCPUs (AMD EPYC)."]}